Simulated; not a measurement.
{"formula": "CoPdRh2O6", "space_group": "Cmmm", "property": "optical response and colour of a metal", "method": {"name": "r²SCAN+U (U = 2.3 eV on Co)", "program": "dft", "known_error": "In our tests on 21 metals, its reflectance near 633 nm missed the measured one by 4 percentage points in the median, but by 19 to 28 in copper, TiN and AuAl₂, and in an earlier test by 38 in VN."}, "notes": ["The spectrum is that of independent particles, without local fields or spin–orbit coupling. The free electrons' damping isn't calculated, but taken as 0.1 eV. The transitions between bands are smeared by 0.1 eV, and their lifetimes, which would smooth peaks and dips, are left out.", "A reflectance is a flat surface's at normal incidence, and the colour is that of its mirror reflection in daylight. They and ε are means over polarisations. The film is free-standing and has that mean ε, and the sunlight is AM1.5G. The sphere is far smaller than the wavelength, and a value for a range is a mean over photon energy.", "These are the figures of the magnetic order that is given, and can change much with that order. The plasma energy and colour can be far off if the moments are false.", "The lowest plasmon is taken as the first energy at which ε₁ rises through zero with an ε₂ under 2, or under 5 if that zero is sharp. The strongest peak of energy loss can lie far higher. Over 8 eV ε₁ often grazes zero, so the plasmon can be many eV wide, and another zero could have counted. Its energy hasn't been tested against measurement.", "The remaining notes are on the crystal's structure and ground state.", "r²SCAN+U can choose the wrong magnetic order, or give one to a crystal that really has none."], "caution": "The crystal's structure or ground state is in some doubt; see the notes after the results.", "values": {"unscreened_plasma_energy_of_free_electrons_eV": 1.7, "least_unscreened_plasma_energy_over_polarisations_eV": 1.26, "polarisation_of_plasmon_and_onset": "along c", "lowest_plasmon_eV": 9.57, "interband_onset_eV": null, "reflectance_percent": {"450 nm": 34, "550 nm": 30, "633 nm": 24, "650 nm": 24}, "permittivity_at_633_nm": {"ε1": 7.4, "ε2": 2.9}, "interband_ε2": {"0.5 eV": 25, "0.75 eV": 16, "1 eV": 7.2, "1.25 eV": 4.8, "1.5 eV": 3.1, "2 eV": 2.7, "3 eV": 8.0, "5 eV": 7.6}, "colour_CIELAB": {"L*": 61, "a*": -5, "b*": -7, "C*": 9}, "sunlight_absorbed_by_an_opaque_piece_percent": 69, "daylight_through_a_10_nm_film_percent": 59, "width_of_hyperbolic_range_eV": 0.0, "absorption_of_a_small_sphere_in_water_um2_per_um3": {"400 to 700 nm": 8.4, "700 to 1350 nm": 9.0}, "mean_interband_ε2_from_800_to_2500_nm": 10}, "structure": {"cell": {"a": 7.07, "b": 9.93, "c": 3.104}, "sites": [["Co", "2a", 0, 0, 0], ["Pd", "2b", 0.5, 0, 0], ["Rh", "4f", 0.25, 0.25, 0.5], ["O", "4j", 0, 0.1484, 0.5], ["O", "8p", 0.2016, 0.368, 0]], "relaxed_in": "r²SCAN+U (U = 2.3 eV on Co)", "starting_structure": "a calculated one from the Open Quantum Materials Database"}, "ground_state": {"method": "r²SCAN+U", "program": "dft", "energy_above_hull_meV_per_atom": 60, "magnetic_order": "ferrimagnetic"}, "notes_on_the_results": {"notes": ["The free electrons' plasma energy is 1.70 eV (1.3 along a, 1.3 along b and 2.3 along c). The plasmon is given for light polarised along c, where the crystal conducts best. That polarisation's ε₁ first rises through zero at 1.16 eV, but with an ε₂ of 6.3 that is too damped to count as a plasmon. The lowest zero that is sharp, or has little loss, is the plasmon at 9.57 eV.", "Up to 8 eV, the mean ε₂ of the transitions between bands has local peaks of 9.2 at 4.1 eV and 5.6 at 6.6 eV. For light polarised along c, the ε₂ of the transitions between bands is already over 1 at 0.3 eV, the lowest energy that is looked at, so no onset is given. A clear window, in which it stays under 1 just above the plasmon, is looked for only where the plasmon lies under 5 eV.", "At 633 nm, depending on the polarisation, it reflects 24% along a, 25% along b and 22% along c, a contrast of 3 points.", "Between 0.5 and 5 eV, a small sphere of it in water absorbs with its most prominent peak at 1.05 eV, where its cross-section for each volume is 13 μm² per μm³ and ε is −3.0 + 7.3i for the polarisation that absorbs most. By 5 eV that cross-section has risen further, to 50. The sphere's plasmon needs ε₁ near −3.5 and a small ε₂.", "From 5.13 eV to 7.96 eV, ε₁ is negative for one polarisation and positive for another, and that is the widest of several such stretches. But to count as hyperbolic it has to be larger in size than ε₂ in both, and no such range is 0.05 eV wide. Within that stretch it comes nearest at 5.72 eV, where ε is −1.3 + 6.2i along a, −0.75 + 5.0i along b and 2.6 + 3.1i along c.", "The remaining notes are on the crystal's structure and ground state.", "The crystal comes out as a metal with its U, which suits insulators: a U favours moments, and an order of charges or orbitals that would open a gap can be missed.", "The ground state leaves out spin–orbit coupling, which is strong on Rh, and can change or remove the moments, and with them the order and any gap."]}, "run_times": {"this_property": ["r²SCAN+U single point with independent-particle optics (10 atoms, 832 k-points, 208-point k-mesh for the optics, 112 bands, k·p interpolation between the k-points, spin-polarised): 39 s on 16 vCPUs (Intel Xeon)."]}}